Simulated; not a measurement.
{"formula": "Sc2TaFe2", "space_group": "Cmmm", "property": "magnetic moments under pressure", "method": {"name": "r²SCAN, from cells of slightly less and more volume with the shape and atoms relaxed, at 0 K", "program": "dft", "known_error": "In our tests of r²SCAN on three strongly magnetic metals, the net moment's fall with pressure was within 12% of the measured one in two of them, but three times too small in YFe₂, and in 29 crystals whose d ln m/d ln V was 1 or more, another meta-GGA found no magnetic order in half, and typically differed by a factor of two in the rest."}, "notes": ["The values leave out spin–orbit coupling.", "The remaining notes are on the crystal's structure and ground state.", "r²SCAN puts the magnetic metals Cr, Fe and Co too low in energy beside many of their compounds, so one that has been made can seem unstable, most of all where that element is among its competing phases.", "r²SCAN can give a metal moments that are too large, or that the real one lacks, and can choose the wrong order."], "caution": "Some of these results are doubtful; see the notes after them.", "values": {"log_moment_slope_with_log_volume": 2.45, "hydrostatic_bulk_modulus_GPa": 85.4}, "structure": {"cell": {"a": 3.071, "b": 18.888, "c": 3.005}, "sites": [["Sc", "4i", 0, 0.1654, 0], ["Ta", "2a", 0, 0, 0], ["Fe", "4j", 0, 0.4221, 0.5]], "relaxed_in": "r²SCAN", "starting_structure": "a calculated one from the Alexandria database"}, "ground_state": {"method": "r²SCAN", "program": "dft", "energy_above_hull_meV_per_atom": 136, "magnetic_order": "antiferromagnetic"}, "notes_on_the_results": {"notes": ["With 2% less and more volume (steps of 0.02 in ln V), and the shape and atoms relaxed, in the same magnetic order, the pressure changes by +1.81 and −1.61 GPa, which is a bulk modulus of 85.4 GPa. Each 1% of volume changes a by 0.24%, b by 0.48% and c by 0.28%.", "The integral of the spin density's size, which is 0.58 μB per atom, changes by −4.97% when squeezed and by +4.85% when stretched, so d ln m/d ln V is 2.45.", "In this method a strain lowers the structure's energy, so it is mechanically unstable, and these results are for it with its symmetry kept."]}, "run_times": {"this_property": ["r²SCAN relaxation in a fixed cell, 8 runs (10 atoms, 560 k-points, spin-polarised): from 42 s (1 step) to 1.8 min (4 steps) on 16 vCPUs, summing to 9.3 min."]}}